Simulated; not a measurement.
{"film": "amorphous In–Ga–Zn oxide (In:Ga:Zn = 4:2:3)", "defect": "one added O", "series": "Added O atoms in amorphous In–Ga–Zn oxide (In:Ga:Zn = 4:2:3), from site to site", "method": "Plane-wave PAW DFT in our DFT code, at the one k-point (¼, ¼, ¼) and at the film's own fixed lattice. r²SCAN found the structures, with the middle of a smooth cutoff at 330 eV in the searches and then at 540 eV. HSE06, DD-PBE0 and HISS are single points at those structures, at 510 eV. DD-PBE0 has 1/ε∞ = 0.267 of exact exchange, by the film's calculated ε∞, and HISS is a double range-separated hybrid. An even number of electrons was relaxed without spin, and then tested for a lower magnetic state in r²SCAN, but in the hybrids only at a peroxide's saddles with a narrow gap. \"HSE06, relaxed\" is no single point, but has each structure converged again in HSE06. At each charge DFT relaxed starting structures about the site. Where a first round of those gave a form of the wanted sort, with an even number of electrons, a learned potential proposed more. The lowest form of that sort was taken, which needn't be the lowest in the cell. Where hops were searched, it then settled, step by step, into any lower minimum that it reaches with its charge kept, either over less than 0.2 eV or, if that minimum is no hop away, by a way no higher than its lowest hop. The film wasn't annealed about it. At −2 the added O is an oxide ion like the rest, and is taken to be the one that is left over when all O are matched to the perfect film's sites by the least movement. At 0 two O are bonded, as a peroxide. The first starts lay within about 3.5 Å of the chosen O, and were followed wherever they relaxed to. The charge −1, which has one hole within 4.2 Å of the added O, was searched from their forms. A single hole counts as trapped if two atoms have at least 0.45 of its spin in r²SCAN, by Hirshfeld's moments. r²SCAN tends to spread a hole, and to distort the film too little about it. It may find none where a hybrid would, and the hybrids' single points may bind one too weakly. That, or a missed form, would make the correlation energy U too low. So a hole was also relaxed in HSE06 directly, with the metals pushed back from one O near the defect, and the spin set there. It began from r²SCAN's lowest minimum, or from the form with no hole, and r²SCAN's starts may include its result. In \"HSE06, relaxed\", levels and comparisons between sites take the lower of the two forms, unless that hole went over 4.2 Å away. Where it's over 0.1 eV the lower, those comparisons leave out the other methods' values that involve this charge, as a film's means always do. They leave out those values in every method where HSE06's hole didn't stay at the defect, and r²SCAN's lies over 0.2 eV above one that spread or went elsewhere. A formation energy has the Fermi level at the same method's conduction edge, counts O from ½O₂ at rest, and has Kumagai and Oba's correction for a charge's images. A level (q/q′) is the Fermi level at which those charges' lowest forms tie. Unless they say otherwise, levels are counted from the same method's conduction edge in the perfect cell, with its atoms at rest, so a positive one is in the band. The valence edge is that cell's highest filled level, and a level under it means that the holes would rather be in the band. Two charges' forms may lie at different places, and what is calculated from both then includes the energy of that move. The edges are from a 2×2×2 mesh through Γ. Electrons that spread over more than a quarter of the atoms are the band's, and give no value. Atoms' charges and spins, lengths and harmonic wavenumbers are r²SCAN's, the last with all but the defect's own atoms held. A free energy adds the ideal gases, those atoms' modes and an O₂'s spin states, less the chosen O's three modes for each O of the film that those atoms include or replace, and no other change in the film's vibrations or edges. To see whether the glass itself had relaxed, each of r²SCAN's forms was undone and relaxed, which can miss a gain. A form one hop away wasn't, and may include one. It's the end of a hop that was recorded, and others may end lower. In, Ga and Zn count as bonded to O, F or N within 2.65, 2.35 and 2.5 Å, and to Cl within 0.35 more. Two anions are bonded within 2.1 Å, or 2.3 with Cl. A metal's count of O leaves out an added O₂. Its bond to O is broken or made if it passes that length by 0.15 Å on both sides. Coordinates are in Å from the middle of the defect's anions, or from the O that has most of a lone hole, as are a form's distances to the chosen site and to other forms. The film's change leaves out any atom that is added or taken out, with its bonds.", "film's_making": "The film is modelled by 6 cubic, periodic and stoichiometric cells of 168 atoms, with no surface and no hydrogen of their own. A learned potential cooled each from a melt, at 10 K/ps from 1,900 to 700 K, at no pressure. 2 more of this film's cells were dropped for beginning to crystallise. r²SCAN relaxed the cells to zero pressure, though a cube keeps a shear stress of about 1 GPa, and aged them: it put a vacancy (neutral, and +2) or a proton at each O, or a hydride beside each metal atom, relaxed, undid that and relaxed again, and kept any form that was over 0.04 eV lower with no O–O or metal–metal bond. A wider search can still find lower ones. A sputtered or ALD film isn't made so, and its structure may differ.", "known_errors": "At 30 sites of ten such defects in three compositions, r²SCAN's search was repeated with up to twice the starts and other random shakes. Of their 55 forms, 51 kept their energy within 0.05 eV. The other four differed by 0.3 to 0.5 eV (20 to 35% of r²SCAN's mean gap), two each way, so a search can miss a lower form. In cells four times as large, relaxed again in r²SCAN at the lower cutoff and with no new search, 55 formation energies moved by 0.13 eV, and 39 levels by 0.12 (root mean squares; both about 9% of that gap). Those of charged added O, of two holes and of two trapped electrons moved by up to 0.5. At the same structures, 16 r²SCAN levels differed in VASP by 0.04 eV, and 47 formation energies by 0.08 (root mean squares; 3 and 6% of that gap). From each method's conduction edge, 27 two-electron levels of added O, and of N, F or Cl in an O's place, lay on average 0.60 eV higher in r²SCAN than in the RPA with G₀W₀'s edge, and 0.42 higher in HSE06 (20 and 14% of G₀W₀'s gap). DD-PBE0's and HISS's differed from the RPA's by 2 and 4% of it (root mean squares).", "lab_check": "No energy or level of this defect in an amorphous film was compared with a measurement, so those and their trends with composition are unchecked. We found no sound measured energy of a peroxide of In, Ga or Zn. In crystals, the enthalpies of making Li₂O₂, SrO₂ and BaO₂ from their metals' oxides and O₂ were compared with measured ones, at 298 K and with r²SCAN's harmonic modes. HSE06's were too high by 0.29 eV for each added O (a root mean square; 49% of their size), which misses our bar of 0.2 eV, DD-PBE0's by 49%, HISS's by 41% and r²SCAN's by 27%. HSE06's changes between metals were off by 17% of the measured changes, within our bar of 50%. HSE06's gap of amorphous InGaZnO₄ is 21% under measured ones, and DD-PBE0's and HISS's are 8 to 9% over.", "cell": {"atoms": "In32 Ga16 Zn24 O96", "side_Å": 12.93, "film's_density_g/cm³": 6.04}, "site": "cell 2, site 113, an O that was chosen at random, apart from its cell's others", "cell's_gap_eV": {"r²SCAN": 1.25, "HSE06": 2.36, "DD-PBE0": 3.23, "HISS": 3.31, "HSE06, relaxed": 2.39}, "calculated_static_permittivity_in_the_correction": 13.1, "charges": [{"charge": "0", "starting_structures": "48", "it_is": "a peroxide ion", "bonds": ["O–O at 1.482 Å"], "its_anions": [{"atom": "O", "its_metals_(and_how_many_O_each_has)": "In at 2.12 Å (6 O), In at 2.20 Å (6 O), In at 2.55 Å (6 O)", "Bader_charge_e": -0.71}, {"atom": "O", "its_metals_(and_how_many_O_each_has)": "Zn at 1.94 Å (4 O), In at 2.18 Å (6 O), Ga at 2.23 Å (5 O)", "Bader_charge_e": -0.71}], "from_the_chosen_site_Å": 3.68, "film's_change": {"furthest_move": "O by 0.47 Å", "bonds_broken": "1 Zn–O"}, "atoms_within_3.5_Å_xyz": "O -0.53 0.27 0.44; O 0.53 -0.27 -0.44; In 0.19 1.50 -1.67; Zn 2.04 -1.15 0.41; In 0.55 1.68 1.74; In -1.81 -1.22 1.22; O 1.36 -0.39 2.17; O -1.05 -2.37 -0.45; Ga -0.09 -1.82 -1.93; O 1.08 2.49 -0.09; O -0.94 -0.29 -2.57; O -1.78 2.20 -1.28; Zn -2.65 0.44 -1.81; O 1.76 -1.72 -2.13; O -3.29 0.33 -0.01; O -1.62 2.66 1.53", "its_own_atoms'_wavenumbers_cm⁻¹": [859, 549, 522, 379, 336, 269], "formation_energy_eV": {"r²SCAN": 0.77, "HSE06": 0.88, "DD-PBE0": 0.86, "HISS": 0.66, "HSE06, relaxed": 0.85}, "to_add_for_a_free_energy_eV": {"against": "0.2 bar of O₂"}}, {"charge": "−1", "starting_structures": "22, of which 15 spread the hole over many atoms, 1 trapped their charge on other atoms and 1 shared their charge with a band, or had no bond to hold it", "its_anions": [{"atom": "O", "its_metals_(and_how_many_O_each_has)": "Zn at 2.00 Å (5 O), In at 2.16 Å (6 O), In at 2.38 Å (6 O), In at 2.64 Å (6 O)", "Bader_charge_e": -1.01, "spin": 0.49}], "atoms_with_at_least_0.1_of_the_hole's_spin": [{"atom": "O", "its_metals_(and_how_many_O_each_has)": "Zn at 2.00 Å (5 O), In at 2.16 Å (6 O), In at 2.38 Å (6 O), In at 2.64 Å (6 O)", "Bader_charge_e": -1.01, "spin": 0.49, "is_the_defect's_own_atom": true}, {"atom": "O", "its_metals_(and_how_many_O_each_has)": "In at 2.14 Å (6 O), In at 2.21 Å (6 O), In at 2.28 Å (5 O), In at 2.48 Å (6 O)", "Bader_charge_e": -1.11, "spin": 0.33, "from_the_first_Å": 2.31, "is_the_defect's_own_atom": false}], "from_the_chosen_site_Å": 6.68, "film's_change": {"furthest_move": "Zn by 1.32 Å", "move_over_0.5_Å": "4 Zn, 3 Ga and 11 O", "bonds_broken": "3 Ga–O and 6 Zn–O", "bonds_made": "2 In–O, 2 Ga–O and 6 Zn–O"}, "atoms_within_3.5_Å_xyz": "O 0.00 0.00 0.00; Zn -0.30 1.36 1.43; In 0.34 -2.13 0.02; O -1.96 -1.21 -0.17; In -1.26 -0.21 -2.01; In 1.26 1.98 -1.21; O 1.80 1.80 0.85; O -0.61 2.69 0.07; O 2.53 -1.24 0.19; O 0.39 0.91 -2.70; O -0.16 -2.05 -2.06; Ga 2.66 0.25 1.30; O -2.08 0.49 2.20; O 0.10 -2.23 2.19; O 1.88 -0.18 2.91", "formation_energy_eV": {"r²SCAN": -0.26, "HSE06": 0.04, "DD-PBE0": -0.34, "HISS": -0.35, "HSE06, relaxed": -0.01}, "of_which_the_images'_correction_in_r²SCAN_eV": 0.06, "the_hole_as_it_relaxed_in_HSE06_directly,_with_that_method's_lengths_and_spins": {"its_anions": [{"atom": "O", "its_metals_(and_how_many_O_each_has)": "Zn at 2.01 Å (5 O), In at 2.14 Å (6 O), In at 2.44 Å (6 O)", "spin": 0.61}], "atoms_with_at_least_0.1_of_the_hole's_spin": [{"atom": "O", "its_metals_(and_how_many_O_each_has)": "Zn at 2.01 Å (5 O), In at 2.14 Å (6 O), In at 2.44 Å (6 O)", "spin": 0.61, "is_the_defect's_own_atom": true}, {"atom": "O", "its_metals_(and_how_many_O_each_has)": "In at 2.13 Å (6 O), In at 2.18 Å (6 O), In at 2.31 Å (5 O), In at 2.50 Å (6 O)", "spin": 0.3, "from_the_first_Å": 2.25, "is_the_defect's_own_atom": false}], "from_the_chosen_site_Å": 6.64, "from_the_other_charges'_forms_Å": {"0": 4.8, "−2": 0.3}, "film's_change": {"furthest_move": "Zn by 1.29 Å", "move_over_0.5_Å": "5 Zn, 3 Ga and 11 O", "bonds_broken": "1 In–O, 3 Ga–O and 7 Zn–O", "bonds_made": "1 In–O, 2 Ga–O and 6 Zn–O"}, "formation_energy_eV": {"HSE06, relaxed": -0.01}}}, {"charge": "−2", "starting_structures": "57", "it_is": "an oxide ion", "its_anions": [{"atom": "O", "its_metals_(and_how_many_O_each_has)": "Zn at 1.96 Å (5 O), In at 2.15 Å (6 O), In at 2.27 Å (6 O), In at 2.36 Å (6 O)", "Bader_charge_e": -1.29}], "from_the_chosen_site_Å": 6.73, "film's_change": {"furthest_move": "Zn by 1.39 Å", "move_over_0.5_Å": "4 Zn, 3 Ga and 12 O", "bonds_broken": "3 Ga–O and 6 Zn–O", "bonds_made": "2 In–O, 2 Ga–O and 6 Zn–O"}, "atoms_within_3.5_Å_xyz": "O 0.00 0.00 0.00; Zn -0.51 1.16 1.50; In 0.08 -2.15 0.13; In 1.01 1.74 -1.05; In -1.47 -0.32 -1.82; O -2.21 -1.42 -0.08; O 1.68 1.77 0.99; O 2.37 -1.36 0.32; O -0.86 2.61 0.26; O 0.13 0.83 -2.65; Ga 2.43 0.15 1.38; O -0.39 -2.18 -1.98; O -2.28 0.35 2.29; O -0.12 -2.34 2.30; O 1.64 -0.28 3.00", "its_own_atoms'_wavenumbers_cm⁻¹": [537, 402, 323], "formation_energy_eV": {"r²SCAN": -1.1, "HSE06": -1.17, "DD-PBE0": -1.92, "HISS": -2.05, "HSE06, relaxed": -1.24}, "of_which_the_images'_correction_in_r²SCAN_eV": 0.33, "to_add_for_a_free_energy_eV": {"against": "0.2 bar of O₂"}}], "between_the_charges'_forms_in_r²SCAN_Å": {"0 and −1": 4.8, "0 and −2": 4.7, "−1 and −2": 0.3}, "levels_from_the_conduction_edge_eV": {"(0/−2)": {"r²SCAN": -0.94, "HSE06": -1.02, "DD-PBE0": -1.39, "HISS": -1.36, "HSE06, relaxed": -1.05}, "(0/−1)": {"r²SCAN": -1.03, "HSE06": -0.85, "DD-PBE0": -1.19, "HISS": -1.02, "HSE06, relaxed": -0.86}, "(−1/−2)": {"r²SCAN": -0.84, "HSE06": -1.2, "DD-PBE0": -1.58, "HISS": -1.7, "HSE06, relaxed": -1.23}}, "those_levels_over_the_valence_edge_eV": {"(0/−2)": {"r²SCAN": 0.32, "HSE06": 1.34, "DD-PBE0": 1.84, "HISS": 1.95, "HSE06, relaxed": 1.34}, "(0/−1)": {"r²SCAN": 0.22, "HSE06": 1.52, "DD-PBE0": 2.03, "HISS": 2.3, "HSE06, relaxed": 1.53}, "(−1/−2)": {"r²SCAN": 0.42, "HSE06": 1.16, "DD-PBE0": 1.64, "HISS": 1.61, "HSE06, relaxed": 1.16}}, "correlation_energy_U,_the_second_electron's_level_less_the_first's_eV": {"r²SCAN": 0.19, "HSE06": -0.36, "DD-PBE0": -0.39, "HISS": -0.69, "HSE06, relaxed": -0.37}, "stablest_of_these_charges_at_the_conduction_edge,_before_any_hop": {"r²SCAN": "−2", "HSE06": "−2", "DD-PBE0": "−2", "HISS": "−2", "HSE06, relaxed": "−2"}, "those_methods_agree_on_it": true, "notes": ["At charge −2, this is the form into which it settled while its hops were searched, 0.49 eV under the first search's lowest in r²SCAN.", "At charge −1, the film doesn't go back once the defect is undone, but in r²SCAN stays 0.17 eV over where it began.", "At charge −2, the film doesn't go back once the defect is undone, but in r²SCAN stays 0.14 eV over where it began."], "note_on_the_runs": "A run of rough relaxations has up to four, with the time of all and the steps of the longest.", "run_times": ["rough r²SCAN relaxations of a search, in our DFT code, 67 runs (168 to 169 atoms): 82 to 1,722 s each on 4 vCPUs (AMD EPYC, AMD EPYC 9755, Intel Xeon).", "relaxations with a learned potential, and not DFT, 2 runs (169 atoms): 10 s each on one shared H100.", "r²SCAN relaxation and single point, in our DFT code, 12 runs (168 to 169 atoms): 160 to 767 s each on 8 vCPUs (AMD EPYC, AMD EPYC 9755, Intel Xeon).", "single points in HSE06, DD-PBE0, HISS, with the search for lower states, in our DFT code, 5 runs (169 atoms): 42 to 111 s each on one H100.", "HSE06 relaxation and single point, in our DFT code, 8 runs (169 atoms): 23 to 70 s each on one H100.", "r²SCAN force constants by finite differences, in our DFT code, 4 runs (168 to 169 atoms): 164 to 547 s each on 8 vCPUs (AMD EPYC, Intel Xeon).", "the molecule O₂ in each method, in our DFT code (2 atoms): 291 s on 8 vCPUs (AMD EPYC).", "single points in HSE06, DD-PBE0, HISS, with the search for lower states, in our DFT code (169 atoms): 4,852 s on 16 vCPUs (AMD EPYC).", "HSE06 relaxation and single point, in our DFT code (169 atoms): 3,921 s on 16 vCPUs (Intel Xeon).", "rough r²SCAN relaxations of a search, in our DFT code (168 atoms): 41 s on 8 vCPUs (AMD EPYC).", "single points in HSE06, DD-PBE0, HISS, with the search for lower states, in our DFT code (168 atoms): 38 s on one H200.", "HSE06 relaxation and single point, in our DFT code (168 atoms): 31 s on one H200.", "single points in r²SCAN, HSE06, DD-PBE0, HISS, with the search for lower states, in our DFT code (168 atoms): 125 s on one H200.", "single points in HSE06, with the search for lower states, in our DFT code (168 atoms): 36 s on one H200."]}